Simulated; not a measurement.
{"formula": "SnP2O6", "space_group": "Pbca", "property": "orbital make-up of the electronic states", "method": {"name": "r²SCAN+rVV10, with Löwdin's projections of the states", "program": "our DFT code", "known_error": "In our tests on 61 crystals, our DFT code and VASP agreed within 0.05 eV on a centre and 1 point on a share nine times in ten, but another choice of orbitals often changes a share by 10 to 60% of itself, and typically moves a centre by 0.1 eV, or by 0.3 for an early metal's d and 0.7 for a metal's p."}, "notes": ["Our DFT code projects the states on free atoms' orbitals, made orthogonal by Löwdin's method, and our own script averages over energy, so counts and shares are approximate.", "A shell's centre is the mean energy of the middle 80% of its filled states, over all its element's atoms, and its marks are the means around their 10% and 90% points. Its count includes its share of the bonds, so a formally empty shell has one too.", "Energies are from the valence-band top, and states are counted down to −12 eV, or −17 for Sn 5s. A shell may have gaps between its marks, so its centre is a mean and needn't be a level. Weight in a distant band can pull a mark far out, and the centre too.", "The shares of the highest filled and the lowest empty state are means over any states that are degenerate with them. Those within 0.3 eV can differ, since a flatter band nearby can outweigh that state.", "The rest of the states lies in shells that aren't named, such as most elements' outer s, or in no orbital, as between the atoms.", "These states are calculated without spin–orbit coupling, which would split Sn 5p.", "The remaining notes are on the crystal's structure and ground state.", "The gap in r²SCAN+rVV10 is typically 20 to 30% too narrow, by our tests."], "caution": "Some of these results are doubtful; see the notes after them.", "structure": {"cell": {"a": 7.329, "b": 9.11, "c": 16.162}, "sites": [["Sn", "8c", 0.0448, 0.0045, 0.1878], ["P", "8c", 0.115, 0.7024, 0.0793], ["P", "8c", 0.2306, 0.7434, 0.9103], ["O", "8c", 0.0711, 0.6551, 0.4007], ["O", "8c", 0.0951, 0.1576, 0.4323], ["O", "8c", 0.1309, 0.6337, 0.5866], ["O", "8c", 0.1918, 0.6118, 0.1474], ["O", "8c", 0.2005, 0.6512, 0.9937], ["O", "8c", 0.2246, 0.1396, 0.8424]], "relaxed_in": "r²SCAN+rVV10", "starting_structure": "a calculated one from the Materials Project"}, "values": {"filled_shells": {"Sn 5s": {"electrons_per_atom": 1.7, "centre_eV": -2.96, "lower_mark_eV": -8.3, "upper_mark_eV": -0.1}, "Sn 5p": {"electrons_per_atom": 1.0, "centre_eV": -3.62, "lower_mark_eV": -7.2, "upper_mark_eV": -0.2}, "P 3p": {"electrons_per_atom": 1.1, "centre_eV": -6.65, "lower_mark_eV": -10.3, "upper_mark_eV": -3.0}, "O 2p": {"electrons_per_atom": 4.9, "centre_eV": -4.06, "lower_mark_eV": -8.1, "upper_mark_eV": -1.8}}, "shares_within_0.3_eV_of_the_valence_band_top_percent": {"Sn 5s": 46, "O 2p": 34, "Sn 5p": 14, "P 3p": 2, "the rest": 4}, "shares_within_0.3_eV_of_the_conduction_band_bottom_percent": {"Sn 5p": 76, "O 2p": 9, "P 3p": 1, "the rest": 14}, "shares_of_the_highest_filled_state_percent": {"Sn 5s": 48, "O 2p": 35, "Sn 5p": 12, "P 3p": 1, "the rest": 3}, "shares_of_the_lowest_empty_state_percent": {"Sn 5p": 76, "O 2p": 8, "P 3p": 1, "the rest": 15}}, "ground_state": {"method": "r²SCAN+rVV10", "program": "our DFT code", "energy_above_hull_meV_per_atom": 23, "magnetic_order": "none"}, "notes_on_the_results": {"notes": ["What a shell has below the lowest energy that is counted, as in the 2s bands of N, O and F, is left out, so its count can be short. That limit may run through a band here, so the marks and centres of P 3p may depend on it."]}, "run_times": {"this_property": ["Our DFT code, r²SCAN+rVV10 single point with density of states (72 atoms, 36 k-points, 192-point k-mesh for the density of states): 2.9 min on 16 vCPUs (AMD EPYC)."]}}